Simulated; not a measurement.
{"formula": "BaSrMg10", "space_group": "Pmmm", "property": "orbital make-up of the electronic states", "method": {"name": "r²SCAN, with Löwdin's projections of the states", "program": "our DFT code", "known_error": "In our tests on 61 crystals, our DFT code and VASP agreed within 0.05 eV on a centre and 1 point on a share nine times in ten, but another choice of orbitals often changes a share by 10 to 60% of itself, and typically moves a centre by 0.1 eV, or by 0.3 for an early metal's d and 0.7 for a metal's p."}, "notes": ["Our DFT code projects the states on free atoms' orbitals, made orthogonal by Löwdin's method, and our own script averages over energy, so counts and shares are approximate.", "A shell's centre is the mean energy of the middle 80% of its filled states, over all its element's atoms, and its marks are the means around their 10% and 90% points. Its count includes its share of the bonds, so a formally empty shell has one too.", "Energies are from the Fermi level, and states are counted down to −17 eV. A shell may have gaps between its marks, so its centre is a mean and needn't be a level. Weight in a distant band can pull a mark far out, and the centre too.", "Densities of states are of both spins, and are converged to about 5%, except beside narrow peaks and in dips. Those at the Fermi level are averaged over about 0.1 eV, so beside a steep edge they take in its tail.", "The empty d shells of Ba and Sr are projected on for the shares, and not for the counts.", "The d shells of Ba and Sr are wide enough to take in part of the neighbours' states, so their weight at the Fermi level can be too high.", "These states are calculated without spin–orbit coupling, which would split Ba 5p."], "caution": "Some of these results are doubtful; see the notes after them.", "structure": {"cell": {"a": 5.029, "b": 6.264, "c": 10.884}, "sites": [["Ba", "1a", 0, 0, 0], ["Sr", "1g", 0, 0.5, 0.5], ["Mg", "1d", 0.5, 0, 0.5], ["Mg", "1f", 0.5, 0.5, 0], ["Mg", "2q", 0, 0, 0.3378], ["Mg", "2r", 0, 0.5, 0.1713], ["Mg", "4v", 0.5, 0.2512, 0.2529]], "relaxed_in": "r²SCAN", "starting_structure": "a calculated one from the Alexandria database"}, "values": {"filled_shells": {"Ba 5p": {"electrons_per_atom": 6.0, "centre_eV": -13.93, "lower_mark_eV": -14.0, "upper_mark_eV": -13.9}}, "states_at_the_fermi_level_per_eV_per_atom": 0.56, "mean_states_per_eV_per_atom_in_ranges_from_the_fermi_level": {"−1.5 to 0 eV": 0.52, "−0.3 to 0 eV": 0.65, "0 to 0.3 eV": 0.5, "0 to 1.5 eV": 0.47}, "shares_at_the_fermi_level_percent": {"Ba 5d": 20, "Sr 4d": 16, "the rest": 64}, "states_at_the_fermi_level_per_eV_per_atom_of_its_element": {"Ba 5d": 1.35, "Sr 4d": 1.07}}, "ground_state": {"method": "r²SCAN", "program": "our DFT code", "energy_above_hull_meV_per_atom": 19, "magnetic_order": "none"}, "notes_on_the_results": {"notes": ["Within 1.5 eV of the Fermi level the density of states, per eV and atom and averaged over about 0.1 eV, is highest (0.69) at −0.15 eV. It stays above half of that from −2.08 to +0.62 eV, which reaches beyond those 1.5 eV. Within 1.5 eV of the Fermi level it is lowest (0.31) at +0.75 eV.", "The rest of the states lies in shells that aren't named, such as most elements' outer s, or in no orbital, as between the atoms. At the Fermi level it is so large that the named shells are a poor description. Most metals' empty p shells aren't projected on, so their neighbours' counts and shares take in part of that weight."]}, "run_times": {"this_property": ["Our DFT code, r²SCAN single point with density of states, 2 runs (12 atoms, 168 k-points, 858-point k-mesh for the density of states): 23 to 33 s each on 16 vCPUs (AMD EPYC).", "Of these, the runs added for the analysis of the shells (methods run: r²SCAN) used 6.1 vCPU-minutes.", "Of these, the runs added for the analysis of the Fermi level (methods run: r²SCAN) used 8.8 vCPU-minutes.", "A calculation may also rest on runs that weren't added for it."]}}